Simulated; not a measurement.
{"formula": "Ce2PuO6", "space_group": "P-3m1", "property": "refractive index and optical absorption", "method": {"name": "r²SCAN by independent particles, moved to HSE06's gap, without excitons, local fields, phonons or spin–orbit coupling", "program": "dft", "known_error": "We have no test on magnets, and in our tests on 54 other crystals with direct gaps over 1.2 eV, it missed the refractive index measured below the gap by 3% on average."}, "notes": ["Spin–orbit coupling, which is left out, splits a partly filled f shell, and may change the gap and this spectrum markedly.", "The onsets share the error of HSE06's gap. We have no test on such magnets, and in our tests on four magnetic dioxides of actinides HSE06 missed the measured gap by 0.3 eV on average.", "The remaining notes are on the crystal's structure and ground state.", "A partly filled 5f shell has several states in r²SCAN, and a calculation can end in one that is up to 0.1 eV per atom above the lowest, with another gap and another ranking of the magnetic orders.", "r²SCAN puts the filled 5f levels of plutonium too high and the empty ones too low, so the real gap may be much wider than r²SCAN's, as it was by 1.5 to 2 eV in our tests of three dioxides.", "With spin–orbit coupling a gap in r²SCAN is usually too narrow, so it needn't be nearer the real one than the gap without.", "r²SCAN can choose the wrong magnetic order, or give one to a crystal that really has none."], "caution": "Some of these results are doubtful; see the notes after them.", "structure": {"cell": {"a": 3.813, "c": 9.507}, "sites": [["Ce", "2d", "1/3", "2/3", 0.3323], ["Pu", "1a", 0, 0, 0], ["O", "2c", 0, 0, 0.2466], ["O", "2d", "1/3", "2/3", 0.08], ["O", "2d", "1/3", "2/3", 0.5841]], "relaxed_in": "r²SCAN", "starting_structure": "a calculated one, made by putting other elements into a structure from the Materials Project or the Crystallography Open Database and relaxing it with the learned potential PET-OMat"}, "values": {"refractive_index_at_long_wavelengths": 2.4, "electronic_permittivity": 5.74, "refractive_index_at_589_nm": 2.56, "refractive_index_at_589_nm_by_polarisation": {"across c": 2.55, "along c": 2.6}, "birefringence_at_long_wavelengths": 0.038, "birefringence_at_589_nm": 0.076, "abbe_number": null, "onset_of_direct_absorption_at_1_per_μm_eV": 2.76, "onset_above_band_gap_eV": 0.29, "onset_of_direct_absorption_at_10_per_μm_eV": 2.81, "direct_absorption_at_589_nm_per_μm": 0, "efficiency_of_an_ideal_solar_cell_0.5_μm_thick_by_direct_absorption_percent": 6.9}, "ground_state": {"method": "r²SCAN", "program": "dft", "energy_above_hull_meV_per_atom": 3, "magnetic_order": "ferromagnetic", "kind_of_order_is_decided_in_this_method": false}, "notes_on_the_results": {"notes": ["Every transition is moved up by 1.73 eV, which makes the least direct gap 2.68 eV, as in HSE06. The band gap in HSE06 is 2.47 eV, and without phonons nothing is absorbed between the two.", "The transition across r²SCAN's least direct gap, at L, is forbidden or nearly so: its Kane energy 2|p|²/m is under 0.01 eV. No transition at that point up to 3.0 eV higher has a mean Kane energy of 1 eV.", "The polarisations' onsets lie close together: their spread, from where one reaches 1 per μm to where all do, is 0.06 eV.", "Up to 10 eV, the mean ε₂, smoothed by 0.1 eV, has peaks of 3.2 at 3.0 eV, 7.7 at 4.6 eV and 4.7 at 7.0 eV.", "The mean index rises by 0.2201 from 656 to 486 nm, for an Abbe number of 7.1, which doesn't count, since the crystal absorbs at or near those wavelengths.", "Sunlight (AM1.5G) offers 6.6 mA/cm² above the band gap of 2.47 eV, of which a film 500 nm thick on a mirror, with no reflection at its front, absorbs 3.5 by direct transitions. With only the radiative loss of a perfect absorber with that gap, a film's efficiency would be 6.9%. That is as uncertain as the absorption near the edge.", "The shift exceeds the gap that it corrects, so the strength of the absorption near the edge is uncertain. Where that absorption is strong, the index is uncertain too, even at long wavelengths. In a magnet one shift for all transitions is crude, and those within an ion's own shell, which colour many such crystals, are missing. Its magnetic order, with its orbitals, has less symmetry than the given structure, and so adds to any difference between polarisations. Domains, or warmth, would average that part out. With Pu, spin–orbit coupling could lower the edge by anything from almost nothing to about 1.2 eV, and no value from this spectrum is corrected for that. If p, d or f levels of Pu form a band edge, spin–orbit coupling mixes them, which can brighten a weak or forbidden transition, though not one that parity forbids. r²SCAN misplaces the f levels of Ce and Pu, so the transitions from or to them are unreliable.", "The order of its spins splits polarisations that the given structure makes alike, so the spread of the onsets is unsure, and the birefringence may owe something to that order.", "The remaining notes are on the crystal's structure and ground state.", "The ground state's moments on plutonium are the spins alone, without the orbital moments that spin–orbit coupling brings. The real moments on plutonium, and their order, may be quite different, or they may vanish.", "The magnetic order is undecided, since the lowest states are too close to rank with confidence.", "The gap depends on the order: in r²SCAN and on the same k-points, another state, with opposed spins and no net moment, has a gap that is 0.06 eV wider. Its orbitals stay ordered only under a strain of 1.5%, more than they cause, so that was kept, and its energy is a little above its minimum.", "A distortion to a lower symmetry strains the crystal by up to 1.1%, which is averaged out in the structure that is given."]}, "run_times": {"this_property": ["HSE06 single point, 2 runs (9 atoms, 72 k-points, spin-polarised): 1.9 to 7.4 min each on 16 vCPUs (Intel Xeon).", "PBEsol+U single point, 2 runs (9 atoms, 30 k-points, spin-polarised): 15 to 91 s each on 4 vCPUs (Intel Xeon).", "PBEsol+U search for the lowest filling of the orbitals (9 atoms, 30 k-points, spin-polarised, light settings): 90 s on 4 vCPUs (Intel Xeon).", "r²SCAN single point with independent-particle optics, 2 runs (9 atoms, 320 k-points, spin-polarised): 69 s (1 k-point for the optics, 49 empty bands) and 4.5 min (63 empty bands, k·p interpolation between the k-points) on 16 vCPUs (Intel Xeon).", "Together these used 4.2 vCPU-hours."]}}